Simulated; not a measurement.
{"formula": "Li3AgNp2Se6", "space_group": "C2/m", "property": "orbital make-up of the electronic states", "method": {"name": "r²SCAN, with Löwdin's projections of the states", "program": "our DFT code", "known_error": "In our tests on 61 crystals, our DFT code and VASP agreed within 0.05 eV on a centre and 1 point on a share nine times in ten, but another choice of orbitals often changes a share by 10 to 60% of itself, and typically moves a centre by 0.1 eV, or by 0.3 for an early metal's d and 0.7 for a metal's p."}, "notes": ["Our DFT code projects the states on free atoms' orbitals, made orthogonal by Löwdin's method, and our own script averages over energy, so counts and shares are approximate.", "A shell's centre is the mean energy of the middle 80% of its filled states, over all its element's atoms, and its marks are the means around their 10% and 90% points. Its count includes its share of the bonds, so a formally empty shell has one too.", "Energies are from the valence-band top, and states are counted down to −12 eV, or −17 for Np 6d and Se 4p. A shell may have gaps between its marks, so its centre is a mean and needn't be a level. Weight in a distant band can pull a mark far out, and the centre too.", "In reality the 5f states of Np are much changed by spin–orbit coupling and by correlation, which are left out, so their figures are only a rough guide.", "The shares of the highest filled and the lowest empty state are means over any states that are degenerate with them. Those within 0.3 eV can differ, since a flatter band nearby can outweigh that state.", "The rest of the states lies in shells that aren't named, such as most elements' outer s, or in no orbital, as between the atoms. Most metals' empty p shells aren't projected on, so their neighbours' counts and shares take in part of that weight.", "The d shell of Np is wide enough to take in part of the neighbours' states, so its weight in the filled states can be too high.", "These states are calculated without spin–orbit coupling, which would split Se 4p.", "The remaining notes are on the crystal's structure and ground state.", "A partly filled 5f shell has several states in r²SCAN, and a calculation can end in one that is up to 0.1 eV per atom above the lowest, with another gap and another ranking of the magnetic orders.", "The ground state's moments on neptunium are the spins alone, without the orbital moments that spin–orbit coupling brings. The real moments on neptunium, and their order, may be quite different, or they may vanish.", "r²SCAN puts the filled 5f levels of neptunium too high and the empty ones too low, so the real gap may be much wider than r²SCAN's.", "r²SCAN can choose the wrong magnetic order, or give one to a crystal that really has none."], "caution": "The crystal's structure or ground state is in some doubt; see the notes after the results.", "values": {"filled_shells": {"Ag 4d": {"electrons_per_atom": 9.9, "centre_eV": -3.13, "lower_mark_eV": -3.8, "upper_mark_eV": -1.5}, "Np 6d": {"electrons_per_atom": 2.3, "centre_eV": null, "lower_mark_eV": null, "upper_mark_eV": -1.5}, "Np 5f": {"electrons_per_atom": 4.0, "centre_eV": -1.04, "lower_mark_eV": -2.1, "upper_mark_eV": -0.5}, "Se 4p": {"electrons_per_atom": 4.7, "centre_eV": -2.21, "lower_mark_eV": -3.7, "upper_mark_eV": -0.7}}, "shares_within_0.3_eV_of_the_valence_band_top_percent": {"Se 4p": 56, "Np 5f": 28, "Ag 4d": 11, "Np 6d": 3, "the rest": 3}, "shares_within_0.3_eV_of_the_conduction_band_bottom_percent": {"Np 5f": 85, "Se 4p": 8, "Np 6d": 5, "the rest": 2}, "shares_of_the_highest_filled_state_percent": {"Se 4p": 63, "Np 5f": 22, "Ag 4d": 12, "Np 6d": 1, "the rest": 3}, "shares_of_the_lowest_empty_state_percent": {"Np 5f": 88, "Se 4p": 6, "Np 6d": 2, "the rest": 3}}, "structure": {"cell": {"a": 7.02, "b": 12.125, "c": 6.91, "beta": 109.96}, "sites": [["Li", "2a", 0, 0, 0], ["Li", "4g", 0, 0.3357, 0], ["Ag", "2d", 0, 0.5, 0.5], ["Np", "4h", 0, 0.1667, 0.5], ["Se", "4i", 0.2389, 0, 0.7581], ["Se", "8j", 0.2426, 0.1727, 0.2475]], "relaxed_in": "r²SCAN", "starting_structure": "a calculated one from the Alexandria database"}, "ground_state": {"method": "r²SCAN", "program": "our DFT code", "energy_above_hull_meV_per_atom": null, "magnetic_order": "antiferromagnetic", "kind_of_order_is_decided_in_this_method": false}, "notes_on_the_results": {"notes": ["Part of Np 6d lies far down, among the s bands, which pull its lower mark down to −12.3 eV, and can pull its centre too, which comes out at −3.97 eV, so neither is given as a value.", "The remaining notes are on the crystal's structure and ground state.", "The magnetic order is undecided, since the lowest states are too close to rank with confidence.", "The gap depends on the order: in r²SCAN and on the same k-points, another state, with a net moment of 6.0 μB per formula unit, has a gap that is 0.09 eV narrower.", "The f electrons can settle in several states here, and a plain start needn't reach the lowest. So after a first relaxation and search of the magnetic orders, our DFT code searched for it, on coarse settings and with no symmetry imposed. The r²SCAN structure and order were then found again, starting from that search's orbitals. A lower state may still exist, as in a larger cell. The crystal isn't compared with competing phases, since their orbitals weren't searched in that way. The ground state wasn't run with spin–orbit coupling, since such a run can't be started from chosen orbitals here."]}, "run_times": {"this_property": ["Our DFT code, r²SCAN single point with density of states (24 atoms, 75 k-points, 405-point k-mesh for the density of states, spin-polarised): 8.4 min on 16 vCPUs (Intel Xeon)."]}}